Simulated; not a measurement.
{"formula": "Ca3Mg9Zn2", "space_group": "Immm", "property": "electric field gradients and quadrupole couplings", "method": {"name": "r²SCAN", "program": "dft", "known_error": "In our tests on 74 crystals, 83 quadrupole couplings of various elements lay typically 10% from the measured ones, and within 25% four times in five, though small ones can be far off."}, "notes": ["The gradients are for atoms at rest. Vzz is the tensor's principal value of largest size. A coupling is the size of eQVzz/h, for the isotope's tabulated quadrupole moment Q (Stone, IAEA, INDC(NDS)-0833, 2021). A site's number counts its element's sites in the structure's order."], "values": {"sites": {"Ca1": {"Vzz_1e21_V_per_m2": -0.64, "asymmetry": 0.5, "isotope": "43Ca", "quadrupole_coupling_size_MHz": 0.633, "highest_NQR_line_MHz": 0.132}, "Ca2": {"Vzz_1e21_V_per_m2": -0.75, "asymmetry": 0.29, "isotope": "43Ca", "quadrupole_coupling_size_MHz": 0.736, "highest_NQR_line_MHz": 0.156}, "Mg1": {"Vzz_1e21_V_per_m2": -0.46, "asymmetry": 0.51, "isotope": "25Mg", "quadrupole_coupling_size_MHz": 2.2, "highest_NQR_line_MHz": 0.631}, "Mg2": {"Vzz_1e21_V_per_m2": 0.84, "asymmetry": 0.13, "isotope": "25Mg", "quadrupole_coupling_size_MHz": 4.04, "highest_NQR_line_MHz": 1.21}, "Mg3": {"Vzz_1e21_V_per_m2": 0.65, "asymmetry": 0.79, "isotope": "25Mg", "quadrupole_coupling_size_MHz": 3.15, "highest_NQR_line_MHz": 0.861}, "Zn": {"Vzz_1e21_V_per_m2": -1.58, "asymmetry": 0.79, "Vzz_axis": "along a", "isotope": "67Zn", "quadrupole_coupling_size_MHz": 4.67, "highest_NQR_line_MHz": 1.28}}}, "structure": {"cell": {"a": 4.847, "b": 11.513, "c": 12.573}, "sites": [["Ca", "2a", 0, 0, 0], ["Ca", "4i", 0, 0, 0.2999], ["Mg", "2d", 0.5, 0, 0.5], ["Mg", "8l", 0, 0.2803, 0.1304], ["Mg", "8l", 0, 0.3665, 0.3653], ["Zn", "4h", 0, 0.1675, 0.5]], "relaxed_in": "r²SCAN", "starting_structure": "a calculated one from the Alexandria database"}, "ground_state": {"method": "r²SCAN", "program": "dft", "energy_above_hull_meV_per_atom": 83, "magnetic_order": "none"}, "notes_on_the_results": {"notes": ["At Ca1, Ca2, Mg1, Mg2 and Mg3, a coarser mesh of k-points may change the gradient by up to a quarter, or by 0.04 × 10²¹ V/m² where it is small."]}, "run_times": {"this_property": ["r²SCAN single point with electric field gradients, 2 runs (14 atoms): 9 s (320 k-points) and 16 s (640 k-points) on 16 vCPUs (AMD EPYC)."]}}